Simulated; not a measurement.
{"formula": "AcNiPuS4", "space_group": "P-1", "property": "effective masses", "method": {"name": "r²SCAN without spin–orbit coupling or phonons, as the bare bands' conductivity masses, averaged over each edge's carriers at 300 K", "program": "The DFT code and BoltzTraP2 26.3.1", "known_error": "We have no test on magnets or on bands as narrow as its electrons', whose masses depend strongly on the functional, and whose real carriers often hop as small polarons."}, "notes": ["A carrier's mass is the harmonic mean over directions.", "The distance to the next band is the least at one k-point, among the states within 0.1 eV of the edge.", "The moments are held in their order, which a real crystal may have lost at 300 K. Another order, even of nearly the same energy, can halve or double a heavy mass.", "Values are capped at 50 mₑ. A heavier mass is only rough, and the interpolation's noise can make it far too light.", "In reality an actinide's 5f bands are much changed by spin–orbit coupling and by correlation, which are left out, so the figures for any edge that is made of them are only a rough guide.", "The remaining notes are on the crystal's structure and ground state.", "A partly filled 5f shell has several states in r²SCAN, and a calculation can end in one that is up to 0.1 eV per atom above the lowest, with another gap and another ranking of the magnetic orders. An order of the 5f electrons can distort a crystal far more here than it really does: in our tests it strained a cubic one by 3.5%.", "r²SCAN puts the filled 5f levels of plutonium too high and the empty ones too low, so the real gap may be much wider than r²SCAN's.", "r²SCAN can choose the wrong magnetic order, or give one to a crystal that really has none."], "caution": "Some of these results are doubtful; see the notes after them.", "structure": {"cell": {"a": 6.243, "b": 6.446, "c": 8.177, "alpha": 71.98, "beta": 89.82, "gamma": 87.17}, "sites": [["Ni", "2i", 0.2491, 0.2433, 0.1787], ["Ac", "2i", 0.2492, 0.7453, 0.5628], ["Pu", "2i", 0.2825, 0.763, 0.0566], ["S", "2i", 0.0001, 0.0019, 0.7724], ["S", "2i", 0.2452, 0.424, 0.372], ["S", "2i", 0.2657, 0.4308, 0.905], ["S", "2i", 0.4882, 0.0157, 0.7547]], "relaxed_in": "r²SCAN", "starting_structure": "a calculated one from the Alexandria database"}, "values": {"electron_mass_mₑ": 6.3, "electron_masses_by_direction_mₑ": {"at 6° from b": 2.7, "at 13° from [101]": 15, "at 23° from [10−1]": 23}, "electron_density_of_states_mass_mₑ": 6.8, "effective_density_of_conduction_states_at_300_K_per_cm3": 4.4e+20, "distance_to_the_next_conduction_band_of_its_spin_eV": 0.0, "hole_mass_mₑ": 1.0, "hole_masses_by_direction_mₑ": {"at 6° from [011]": 0.57, "at 20° from [01−1]": 0.88, "normal to the bc plane": "over 50"}, "hole_density_of_states_mass_mₑ": 1.7, "effective_density_of_valence_states_at_300_K_per_cm3": 5.4e+19, "distance_to_the_next_valence_band_of_its_spin_eV": 0.16}, "ground_state": {"method": "r²SCAN", "program": "dft", "energy_above_hull_meV_per_atom": 70, "magnetic_order": "antiferromagnetic"}, "notes_on_the_results": {"notes": ["Holes: 0.57 mₑ at 6° from [011], 0.88 at 20° from [01−1] and 130 normal to the bc plane, with a harmonic mean of 1.04. Their density-of-states mass, with all bands and valleys, is 1.67 mₑ. At the edge's own wavevector, the next band of its spin lies 0.26 eV lower. Among the states within 0.1 eV of the edge, that vertical distance falls to about 0.16 eV.", "The gap of these bands, 0.19 eV, is well under HSE06's, 1.16, so their edges may be other states than the real ones, or have other shapes.", "The real crystal may be a metal, without these band edges.", "The magnetic cell is twice as large as the crystal's primitive cell. That folds the bands, so the next band can be the same one, brought from another wavevector.", "The remaining notes are on the crystal's structure and ground state.", "The crystal's relaxation began in space group P2_1/m with 14 atoms in the primitive cell, and didn't keep that symmetry.", "The ground state's moments on plutonium are the spins alone, without the orbital moments that spin–orbit coupling brings. The real moments on plutonium, and their order, may be quite different, or they may vanish.", "The ground state's band edges weren't searched for again with spin–orbit coupling, so its gap with that may be too wide."]}, "run_times": {"this_property": ["r²SCAN single point with band energies, 8 runs (28 atoms, 96 k-points, spin-polarised): from 19 min (bands at 160 k-points) to 28 min (bands at 51 k-points) on 32 vCPUs (Intel Xeon), summing to 3.0 h.", "BoltzTraP2, band interpolation and Boltzmann transport (28 atoms, 20 bands, 573 irreducible k-points): 11 s on 4 vCPUs (AMD EPYC).", "Together these used 95 vCPU-hours."]}}